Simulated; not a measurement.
{"formula": "Nb2WCo9", "space_group": "P4/mmm", "property": "electric field gradients and quadrupole couplings", "method": {"name": "r²SCAN", "program": "dft", "known_error": "In our tests on 74 crystals, none a known magnet or with a U, 83 quadrupole couplings lay typically 10% from the measured ones, but small ones can be far off, and in four salts with nearly degenerate d orbitals Fe's Mössbauer splittings were mostly 1.6 to 3 times too large."}, "notes": ["The gradients are for atoms at rest. Vzz is the tensor's principal value of largest size. A coupling is the size of eQVzz/h, for the isotope's tabulated quadrupole moment Q (Stone, IAEA, INDC(NDS)-0833, 2021). A site's number counts its element's sites in the structure's order.", "Spin–orbit coupling is left out, which can move the gradients at and beside W. In our tests it moved some heavy elements' by next to nothing, and Bi's in Bi₂Se₃ by over half.", "We haven't compared a gradient at W with measurement, so the known error doesn't cover it.", "The gradients are those of the magnetic state, whose order, uneven filling of the orbitals or slight distortion can give a site a gradient or an asymmetry that the structure's symmetry forbids. Where it makes a site's atoms differ, the largest is given. An NQR line leaves out the hyperfine field of that order, which would split it.", "The remaining notes are on the crystal's structure and ground state.", "r²SCAN puts the magnetic metals Cr, Fe and Co too low in energy beside many of their compounds, so one that has been made can seem unstable, most of all where that element is among its competing phases.", "r²SCAN can give a metal moments that are too large, or that the real one lacks, and can choose the wrong order."], "caution": "Some of these results are doubtful; see the notes after them.", "structure": {"cell": {"a": 3.603, "c": 10.797}, "sites": [["Nb", "2g", 0, 0, 0.3323], ["W", "1a", 0, 0, 0], ["Co", "1c", 0.5, 0.5, 0], ["Co", "2e", 0, 0.5, 0.5], ["Co", "2h", 0.5, 0.5, 0.3306], ["Co", "4i", 0, 0.5, 0.1613]], "relaxed_in": "r²SCAN", "starting_structure": "a calculated one from the Alexandria database"}, "values": {"sites": {"Nb": {"Vzz_1e21_V_per_m2": 0.23, "asymmetry": 0.0, "Vzz_axis": "along c", "isotope": "93Nb", "quadrupole_coupling_size_MHz": 1.81, "highest_NQR_line_MHz": 0.302}, "W": {"Vzz_1e21_V_per_m2": -1.65, "asymmetry": 0.0}, "Co1": {"Vzz_1e21_V_per_m2": -1.37, "asymmetry": 0.0, "isotope": "59Co", "quadrupole_coupling_size_MHz": 13.9, "highest_NQR_line_MHz": 2.97}, "Co2": {"Vzz_1e21_V_per_m2": -2.18, "asymmetry": 0.1, "isotope": "59Co", "quadrupole_coupling_size_MHz": 22.1, "highest_NQR_line_MHz": 4.73}, "Co3": {"Vzz_1e21_V_per_m2": -1.97, "asymmetry": 0.0, "isotope": "59Co", "quadrupole_coupling_size_MHz": 20.0, "highest_NQR_line_MHz": 4.29}, "Co4": {"Vzz_1e21_V_per_m2": -1.19, "asymmetry": 0.09, "isotope": "59Co", "quadrupole_coupling_size_MHz": 12.0, "highest_NQR_line_MHz": 2.58}}}, "ground_state": {"method": "r²SCAN", "program": "dft", "energy_above_hull_meV_per_atom": 82, "magnetic_order": "ferromagnetic"}, "notes_on_the_results": {"notes": ["At Nb, a coarser mesh of k-points changes the gradient by 13%.", "By Löwdin's projections, Nb's d orbitals hold 4.45 electrons, and dxy + dx²−y² − (dxz + dyz)/2 − dz² is +0.01, with z along the axis of Vzz. These counts move charge from anions to cations, so they compare only between sites with like neighbours, and to about 0.03 electron. A positive imbalance makes Vzz more positive, but uneven p orbitals, which aren't counted, often outweigh it.", "At W, Co1, Co2, Co3 and Co4, a coarser mesh of k-points may change the gradient by up to a quarter, or by 0.04 × 10²¹ V/m² where it is small."]}, "run_times": {"this_property": ["r²SCAN single point with electric field gradients, 2 runs (12 atoms, spin-polarised): 73 s (588 k-points) and 1.8 min (1,296 k-points) on 16 vCPUs (Intel Xeon).", "r²SCAN single point (12 atoms, 784 k-points, spin-polarised): 1.8 min on 16 vCPUs (Intel Xeon).", "Together these used 76 vCPU-minutes."]}}